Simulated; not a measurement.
{"formula": "Sc5Zn24", "space_group": "I-43m", "property": "plasma frequency and Fermi velocity", "method": {"name": "r²SCAN", "program": "The DFT code and BoltzTraP2 26.3.1", "known_error": "In our tests on 28 metals, its plasma frequencies missed the measured ones by 13% in the median and were mostly too high, most of all in the magnets Fe and FeSn, at 1.7 and 2.6 times the measured."}, "notes": ["BoltzTraP2 interpolated the bands from 145 irreducible k-points. The sums over the Fermi surface are at 300 K, without spin–orbit coupling. The plasma frequency is Drude's, unscreened. All electrons are taken to have one mean free path λ, which isn't calculated. Correlations that make electrons heavier are left out."], "structure": {"cell": {"a": 9.645}, "sites": [["Sc", "2a", 0, 0, 0], ["Sc", "8c", 0.1917, 0.1917, 0.1917], ["Zn", "24g", 0.0891, 0.0891, 0.7179], ["Zn", "24g", 0.1473, 0.1473, 0.4728]], "relaxed_in": "r²SCAN", "starting_structure": "a calculated one from the Alexandria database"}, "values": {"plasma_frequency_eV": 3.05, "rms_fermi_velocity_1e5_m_per_s": 4.5, "resistivity_times_mean_free_path_1e-16_ohm_m2": 28.2}, "ground_state": {"method": "r²SCAN", "program": "dft", "energy_above_hull_meV_per_atom": 34, "magnetic_order": "none"}, "notes_on_the_results": {"notes": ["On their own k-mesh, these sums have 0.27 states per eV and atom at the Fermi level."]}, "run_times": {"this_property": ["r²SCAN single point with band energies, 7 runs (29 atoms, 5×5×5 k-mesh): from 33 s (bands at 16 k-points) to 4.4 min (bands at 320 k-points) on 16 vCPUs (Intel Xeon), summing to 15 min.", "BoltzTraP2, band interpolation and Boltzmann transport, 4 runs (29 atoms, 13 bands): from 5 s (56 irreducible k-points) to 7 s (29 irreducible k-points) on 4 vCPUs (AMD EPYC), summing to 23 s.", "Together these used 4.1 vCPU-hours."]}}